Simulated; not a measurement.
{"formula": "Sc7Si2Te2", "space_group": "Imm2", "property": "surface energy and work function", "of": {"face": "(0 0 1)", "terminations": ["2 Sc, with Sc at 1.01 Å beneath it as cut", "Te, with 2 Sc at 0.73 Å beneath it as cut"]}, "method": {"name": "r²SCAN on a slab", "program": "dft", "known_error": "In our r²SCAN tests on four faces of Fe and Ni, work functions were 0.25 to 1.0 eV too low, and Fe's mean surface energy matched measurement; other magnets' are untested."}, "notes": ["The slab was started in the crystal's magnetic order, and no other was tried at the face.", "The surface stress is rough: in our test on one face of a metal, it went from 0.8 to 1.9 N/m with the mesh and the thickness.", "The moments are sizes, for each element's outermost atoms, however deep those lie. Each is within a sphere whose radius is about 0.4 of its atom's shortest bond, so a change in that bond at the face changes the value by that alone.", "The slab's two sides differ, so its energy and stress are their means, and any pair of numbers is in the order of the terminations.", "The slab is bare and stoichiometric. A learned potential (PET-OMat) chose its cut and starting positions, from which r²SCAN relaxed it, with its middle held. A reconstruction may have been missed, and no other thickness was tried.", "The values leave out spin–orbit coupling.", "The remaining notes are on the crystal's structure and ground state.", "r²SCAN can give a metal moments that are too large, or that the real one lacks, and can choose the wrong order."], "caution": "The crystal's structure or ground state is in some doubt; see the notes after the results.", "structure": {"cell": {"a": 4.006, "b": 13.854, "c": 8.791}, "sites": [["Sc", "2a", 0, 0, 0], ["Sc", "4d", 0, 0.1312, 0.4034], ["Sc", "4d", 0, 0.3162, 0.6147], ["Sc", "4d", 0, 0.3475, 0.2439], ["Si", "4d", 0, 0.2341, 0.9238], ["Te", "2a", 0, 0, 0.661], ["Te", "2b", 0, 0.5, 0.7607]], "relaxed_in": "r²SCAN", "starting_structure": "a calculated one from the Alexandria database", "slab": {"atoms": 66, "thickness_A": 13.2, "surface_cell": {"a": 8.01, "b": 13.85, "gamma": 90.0}}}, "values": {"mean_surface_energy_J_per_m2": 0.99, "work_function_eV": [2.83, 3.63], "mean_tensile_surface_stress_averaged_over_directions_N_per_m": 1.6, "outer_atoms_move_out_from_slab_middle_A": [{"Sc": -0.09}, {"Te": 0.15}], "moment_within_spheres_of_topmost_atoms_μB": [{"Sc": 0.01}, {"Sc": 0.0}], "their_moment_within_spheres_in_the_crystal_μB": [{"Sc": 0.09}, {"Sc": 0.04}]}, "ground_state": {"method": "r²SCAN", "program": "dft", "energy_above_hull_meV_per_atom": 35, "magnetic_order": "antiferromagnetic", "kind_of_order_is_decided_in_this_method": false}, "notes_on_the_results": {"notes": ["The cut breaks 21.6 Sc–Sc (3.23 to 3.62 Å), 10.8 Sc–Te (2.85 to 3.04 Å) and 7.2 Sc–Si (2.95 to 3.22 Å) bonds per nm², for the two new faces together.", "The remaining notes are on the crystal's structure and ground state.", "The magnetic order is undecided, since the lowest states are too close to rank with confidence."]}, "run_times": {"this_property": ["The learned potential PET-OMat, first guess at the structure, which DFT may not use (22 atoms): 12 s on 4 vCPUs (AMD EPYC).", "The learned potential PET-OMat, screening and relaxations of candidate slabs, 4 runs: from 58 s (at most 96 atoms, 1 face) to 3.6 min (at most 96 atoms, 12 faces) on 16 vCPUs (AMD EPYC), summing to 8.0 min.", "r²SCAN relaxation in a fixed cell, 3 runs (spin-polarised, cell with vacuum): from 4.3 min (66 atoms, 15 k-points, 6 steps) to 6.4 min (44 atoms, 25 k-points, 6 steps) on 16 vCPUs (AMD EPYC), summing to 15 min.", "r²SCAN single point, 6 runs (spin-polarised): from 2.8 min (44 atoms, 49 k-points, cell with vacuum) to 8.0 min (66 atoms, 28 k-points, cell with vacuum) on 16 vCPUs (AMD EPYC), summing to 31 min.", "Together these used 15 vCPU-hours.", "These runs were for 3 cuts of its faces together."]}}